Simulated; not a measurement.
{"formula": "BaYCuTe2Se", "space_group": "Cmcm", "property": "lattice thermal conductivity", "of": {"temperature_K": 300}, "method": {"name": "the phonons' Boltzmann equation with three-phonon, four-phonon and isotope scattering, and wave-like tunnelling between branches, on forces from r²SCAN+rVV10", "program": "The DFT code, phono3py 4.13 and FourPhonon 1.3, with our own scripts for the force constants", "known_error": "In our test of r²SCAN near 300 K on 7 crystals with such strongly damped phonons, it was typically a factor of 1.4 from the measured value, and mostly too low."}, "notes": ["The crystal is taken as perfectly ordered, and any mixing of its elements on one kind of site, as in a solid solution, would usually lower the conductivity, and greatly if their masses differ widely.", "The conductivity is a mean over directions, for the perfect lattice as it is at 0 K, whether or not that survives to this temperature.", "The force constants were fitted to the forces in 118 randomly displaced supercells, with Born charges found by perturbation theory with r²SCAN.", "The strongest bonds set the cubic forces' share, which says little of a loosely held atom.", "The carriers' medians are weighted by the heat that each mode carries, and that of the free path needn't be the product of the other two. These medians follow whichever modes still carry the heat, so more scattering can raise them.", "Branches are counted from the lowest at each wavevector.", "The phonons' mesh has 750 wavevectors, and a listed mode's share of the heat is that of all its equivalent wavevectors together. The modes nearest Γ also stand for the longer waves that the mesh misses, so their shares, and those of the lowest frequencies, depend on the mesh.", "Tunnelling between branches is in the conductivity, and is left out of the shares of the heat and of the medians.", "Wavevectors q are in the reciprocal axes of the conventional cell.", "The values leave out spin–orbit coupling.", "The remaining notes are on the crystal's structure and ground state.", "r²SCAN+rVV10 puts Cu's and Ag's filled d levels too high, so such a compound's gap is typically 0.6 to 1.1 eV too narrow, and can close.", "With spin–orbit coupling a gap in r²SCAN+rVV10 is usually too narrow, so it needn't be nearer the real one than the gap without."], "caution": "Some of these results are doubtful; see the notes after them.", "values": {"conductivity_W_per_m_K": 2.0, "conductivity_by_axis_W_per_m_K": {"a": 2.2, "b": 1.5, "c": 2.1}, "isotopically_pure_conductivity_W_per_m_K": 2.0, "conductivity_in_100_nm_grains_W_per_m_K": 1.5, "conductivity_by_axis_within_one_100_nm_grain_W_per_m_K": {"a": 1.8, "b": 1.0, "c": 1.6}, "frequency_below_which_heat_is_carried_in_100_nm_grains_cm-1": {"50%": 43, "90%": 118}, "percent_of_heat_by_the_lowest_three_branches_in_100_nm_grains": 63, "lattice_thermal_diffusivity_mm2_per_s": 1.4, "isochoric_heat_capacity_MJ_per_m3_K": 1.41, "heat_carriers": {"median_free_path_nm": 27, "median_speed_km_per_s": 1.9, "median_lifetime_ps": 14, "percent_of_heat_capacity_that_carries_half_the_heat": 1.4}, "frequency_below_which_heat_is_carried_cm-1": {"50%": 38, "90%": 103}, "percent_of_heat_by_frequency_cm-1": {"0 to 20": 16, "20 to 40": 39, "40 to 60": 22, "60 to 80": 5, "80 to 100": 6, "100 to 120": 4, "120 to 140": 1, "140 to 160": 2, "over 160": 4}, "percent_of_heat_by_branch": {"1": 26, "2": 21, "3": 24, "4": 3, "5": 3, "6": 1, "7 to 36": 22}, "modes_that_carry_the_most_heat": [{"branch": 3, "at": "q = (0, 1/5, 0)", "equivalent_wavevectors": 2, "frequency_cm-1": 15, "speed_km_per_s": 3.3, "lifetime_ps": 120, "percent_of_heat": 3.7}, {"branch": 3, "at": "q = (0, 0, 1/5)", "equivalent_wavevectors": 2, "frequency_cm-1": 25, "speed_km_per_s": 3.8, "lifetime_ps": 38, "percent_of_heat": 2.2}, {"branch": 3, "at": "q = (1/15, 1/5, 1/5)", "equivalent_wavevectors": 8, "frequency_cm-1": 35, "speed_km_per_s": 3.5, "lifetime_ps": 17, "percent_of_heat": 2.1}, {"branch": 3, "at": "q = (0, 1/5, 1/5)", "equivalent_wavevectors": 4, "frequency_cm-1": 29, "speed_km_per_s": 3.7, "lifetime_ps": 22, "percent_of_heat": 1.8}, {"branch": 3, "at": "q = (1/15, 0, 1/5)", "equivalent_wavevectors": 4, "frequency_cm-1": 30, "speed_km_per_s": 3.5, "lifetime_ps": 23, "percent_of_heat": 1.8}, {"branch": 3, "at": "q = (1/15, 1/5, 0)", "equivalent_wavevectors": 4, "frequency_cm-1": 27, "speed_km_per_s": 3.8, "lifetime_ps": 19, "percent_of_heat": 1.5}, {"branch": 1, "at": "q = (1/15, 1/5, 1/5)", "equivalent_wavevectors": 8, "frequency_cm-1": 18, "speed_km_per_s": 2.0, "lifetime_ps": 31, "percent_of_heat": 1.3}, {"branch": 2, "at": "q = (1/15, 1/5, 1/5)", "equivalent_wavevectors": 8, "frequency_cm-1": 22, "speed_km_per_s": 2.3, "lifetime_ps": 23, "percent_of_heat": 1.3}], "heat_capacity_weighted_anharmonic_linewidth_percent_of_frequency": 5.2, "cubic_forces_at_classical_thermal_displacements_percent_of_harmonic": 21, "four_phonon_percent_of_heat_carrying_phonons_scattering": 11, "tunnelling_percent_of_conductivity": 9}, "structure": {"cell": {"a": 4.327, "b": 14.663, "c": 10.849}, "sites": [["Ba", "4c", 0, 0.2693, 0.25], ["Y", "4a", 0, 0, 0], ["Cu", "4c", 0, 0.5293, 0.25], ["Te", "8f", 0, 0.3595, 0.5609], ["Se", "4c", 0, 0.9383, 0.25]], "relaxed_in": "r²SCAN+rVV10", "starting_structure": "a calculated one from the Open Quantum Materials Database"}, "ground_state": {"method": "r²SCAN+rVV10", "program": "dft", "energy_above_hull_meV_per_atom": 0, "magnetic_order": "none"}, "notes_on_the_results": {"notes": ["The conductivity would be 14% higher without four-phonon scattering, and unchanged in the relaxation-time approximation.", "Our own correction for the longest sound waves, which phono3py's mesh samples poorly, gives 9% of the conductivity.", "The grains' walls are taken to scatter every phonon. The conductivity in grains includes 0.19 W/(m K) of tunnelling, which was calculated again with the walls' scattering added to the modes' widths. The values by axis within one grain include tunnelling.", "Tunnelling isn't calculated again for the mean values without four-phonon scattering and with one isotope of each element, but is held at 0.18 W/(m K).", "By the fitted force constants, the lowest optical mode at Γ is 51 cm⁻¹, moving the atoms mostly along a, with 57% of its kinetic energy on Cu, 20% on Ba and 20% on Se; and the lowest mode of the waves that double the cell, at q = (0, 0, 1/2), is 31 cm⁻¹, moving the atoms mostly along a, with 41% of its kinetic energy on Te, 21% on Ba, 14% on Y, 12% on Cu and 12% on Se. Under 40 cm⁻¹ the fit can be off by tens of cm⁻¹, and can hide a weak instability. A mode can be low because its atoms are heavy, so these shares needn't show which atom is held most loosely.", "At 300 K its phonons are strongly damped. Heat then also shifts their frequencies, which is left out, and can change the value by a third or more.", "A separate calculation of its harmonic spectrum, by frozen waves, found no imaginary mode at its own wavevectors."]}, "run_times": {"this_property": ["Drawing of randomly displaced supercells: 1 s on 4 vCPUs (AMD EPYC).", "r²SCAN+rVV10 single point, 122 runs: from 7 s (48 atoms, 4 k-points) to 60 s (60 atoms, 18 k-points) on 16 vCPUs, summing to 41 min.", "r²SCAN DFPT permittivity and Born charges with their ground state (12 atoms, 80 k-points, 240-point k-mesh for the density and further k-points of its own for the field's response): 2.0 min on 16 vCPUs (AMD EPYC).", "phono3py and FourPhonon, phonon Boltzmann transport with three-phonon scattering and randomly sampled four-phonon processes, after a fit of force constants to given forces (12 atoms, 750 three-phonon q-points): 4.7 min on 16 vCPUs (AMD EPYC).", "Together these used 13 vCPU-hours."]}}